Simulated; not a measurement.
{"formula": "CaSn2N2", "space_group": "R-3m", "property": "electronic permittivity and Born charges", "method": {"name": "HSE06 perturbation theory, with the ions held, on the structure from r²SCAN+rVV10", "program": "dft", "known_error": "In our tests of HSE06 on 19 crystals without moments, the electronic permittivity was typically 2% from the measured one, and at worst 35% too low."}, "notes": ["The indices and the reflectance, at normal incidence, hold well below the gap and above the vibrations, and the polarisability is by Clausius and Mossotti's relation. A single permittivity is a mean over directions, and the single index and the reflectance follow from the mean electronic permittivity. The principal indices are listed lowest first, and the birefringence is their spread.", "Tensors have x along a and y in the plane of a and b, and a Born tensor is that of the atom at its site's listed position, with a row for each direction of the field.", "The structure's stability wasn't tested in HSE06.", "The values leave out spin–orbit coupling.", "The remaining notes are on the crystal's structure and ground state.", "The gap in r²SCAN+rVV10 is typically 20 to 30% too narrow, by our tests."], "caution": "Some of these results are doubtful; see the notes after them.", "values": {"electronic_permittivity": 8.25, "refractive_index": 2.87, "principal_refractive_indices": [2.504, 3.039, 3.039], "birefringence": 0.534, "reflectance_below_the_gap": 0.234, "electronic_polarisability_Å3_per_formula_unit": 15.4, "electronic_permittivity_tensor": [[9.23, 0, 0], [0, 9.23, 0], [0, 0, 6.27]], "born_charges_e": [{"site": "Ca", "mean": 2.32, "tensor": [[2.03, 0, 0], [0, 2.03, 0], [0, 0, 2.91]]}, {"site": "Sn", "mean": 2.3, "tensor": [[2.71, 0, 0], [0, 2.71, 0], [0, 0, 1.48]]}, {"site": "N", "mean": -3.46, "tensor": [[-3.72, 0, 0], [0, -3.72, 0], [0, 0, -2.93]]}]}, "structure": {"cell": {"a": 3.344, "c": 28.279}, "sites": [["Ca", "3a", 0, 0, 0], ["Sn", "6c", 0, 0, 0.2356], ["N", "6c", 0, 0, 0.3873]], "relaxed_in": "r²SCAN+rVV10", "starting_structure": "a calculated one from the Alexandria database"}, "ground_state": {"method": "r²SCAN+rVV10", "program": "dft", "energy_above_hull_meV_per_atom": 98, "magnetic_order": "none"}, "notes_on_the_results": {"notes": ["Those differ slightly, which adds to the error of any difference between the runs, and can by itself fail a check.", "The field's first k-mesh was too coarse, so HSE06's response is from a finer one.", "Where the gap without exact exchange is narrow or closed, as it is here, HSE06's electronic permittivity can be far off."]}, "run_times": {"this_property": ["HSE06 single point (5 atoms, 64 k-points): 4 s on 16 vCPUs (AMD EPYC).", "HSE06 DFPT permittivity and Born charges with their ground state (5 atoms, 64 k-points): 4.0 min on 16 vCPUs (AMD EPYC).", "HSE06 DFPT permittivity and Born charges with their ground state (5 atoms, 196 k-points, further k-points of its own for the field's response): 65 s on 16 vCPUs (Intel Xeon).", "Together these used 83 vCPU-minutes."]}}